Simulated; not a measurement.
{"material": "amorphous SiO₂/largely crystalline HfO₂ with an oxide layer of 50% Ge and 50% Zr", "family": "dipole layers between amorphous silica and largely crystalline hafnia", "design": {"dopant": "Ge", "codopant": "Zr", "share": 50}, "added_cations_1e14_per_cm2": {"Ge": 3.63, "Zr": 3.63}, "method": "Learned potentials made this structure. NEP89 quenched the two films, and PET-MAD relaxed them, and then, with every mass set to 25 u, melted the middle of the stack at 5000 K, held it at 3200 K for 4.5 ps, cooled it to 1400 K in 9 ps and then to 100 K, and relaxed it. r²SCAN at 500 eV (PAW, Γ point, dipole correction) then relaxed it for up to 12 steps, towards 0.12 eV/Å. Atoms tagged 0 stayed where the potentials put them, and those tagged 2 moved as one body. The undoped stacks' and crystalline oxides' values were calculated beforehand in the DFT code, with the same PAW files. A threshold shift is the vacuum step of a blank, which is the same stack with a layer of HfO₂, less this stack's.", "check_against_measurements": "This method missed its check: for six elements, differences between mean shifts were 0.32 V off, where 0.25 was allowed and predicting no change gives 0.44. That supports a large change's direction, and not its size. The other quantities are unchecked. No measured shift was compared for Ge. No measured shift was compared for Zr.", "limits": "There is no silicon channel, gate metal or fixed charge, and the layer was put at the interface by hand. The potentials have no explicit long-range electrostatics. PET-MAD's energies favour large dipoles more than r²SCAN's do, so it probably exaggerates differences between layers. The slab's free faces can set its gap. The melt's height is fixed by an assumed volume for each oxide, which the added thickness mostly repeats.", "note": "This is one small glass. Its step scatters from glass to glass by 0.6 to 1.2 V, depending on the layer, so only the mean of many is a prediction. A state's shares are as the DFT code divides it among the atoms, and another division would give other shares.", "zero_of_the_shifts": "The blank only adds HfO₂ to HfO₂, which should shift nothing, yet its vacuum step lies 0.26 ± 0.05 V from that of the stack with no layer, for an unknown cause. So the zero of these shifts is unsure by about that much, and those from the blank were mostly more negative than the measured ones. This layer's mean shift is negative from the blank and positive from the stack with no layer, so the calculation doesn't show which way it moves a threshold.", "threshold_shift_of_all_cells_V": {"mean": -0.046, "standard_error": 0.062, "cells": 127, "mean_from_the_stack_with_no_layer": 0.218}, "r2SCAN": {"vacuum_step_hafnia_less_silica_eV": 0.631, "slab_gap_eV": 3.217, "highest_filled_state_shares": {"Si": 0.0, "O": 0.95, "Hf": 0.04, "Zr": 0.0, "Ge": 0.0}, "lowest_empty_state_shares": {"Si": 0.42, "O": 0.53, "Hf": 0.01, "Zr": 0.01, "Ge": 0.04}, "threshold_shift_V": -1.027, "largest_force_left_eV_per_angstrom": 0.101, "dopants": {"Ge": {"effective_coordination_number": 3.93, "oxygen_bond_angstrom": 1.744, "share_of_its_oxygens_on_Si": 0.4, "share_of_its_oxygens_on_Hf": 0.47}, "Zr": {"effective_coordination_number": 4.89, "oxygen_bond_angstrom": 2.043, "share_of_its_oxygens_on_Si": 0.33, "share_of_its_oxygens_on_Hf": 0.61}}, "Si_O_Si_bridges": 42, "oxygens_on_one_Si": 11, "O_O_bonds": 0}, "structure_from_the_learned_potentials": {"cell_angstrom": [10.5, 10.5, 30.0], "elements": "Si O O Si Si Si Si O O Si Si O Si O O O O O O Si O O Si O O O O Si O Si O Si O O O O O O Si O O O Si O Si O Si Si O Si O Si Si O O Si O O O O O O O Si O Si O O O O O O O O O O Hf O O O O O O Hf Hf O Hf Hf Hf Hf O Hf O O Hf Hf Hf O O O O O O Hf Hf O O O O O O O Hf O O Hf O O O O O Hf O Hf O O O O O O O Hf O Hf O Hf Hf O O O Hf O Hf Hf O O Zr O O Ge O O Zr O Ge Zr Ge O O O Zr O O Ge O O O O", "tags": "111001111100101010001101100110101000101010111000011100101001101101110101111211211211111112111211211121221121112122111221211122121221121121112211111111111111111111111111", "positions_angstrom": [[0.628, 2.944, 12.462], [4.188, 4.199, 10.794], [2.549, 0.067, 11.427], [3.596, 3.694, 6.503], [5.059, 10.08, 8.323], [7.739, 4.524, 11.782], [2.447, 6.797, 11.876], [10.405, 1.605, 13.0], [8.641, 0.553, 16.381], [1.928, 6.983, 14.838], [6.963, 6.134, 8.09], [6.933, 4.547, 8.381], [9.385, 9.639, 10.641], [4.485, 0.013, 5.113], [6.265, 5.111, 11.996], [4.47, 0.942, 7.627], [2.189, 2.625, 12.258], [0.477, 1.61, 7.77], [4.698, 9.013, 7.175], [1.615, 8.083, 6.962], [3.89, 6.238, 12.312], [10.236, 5.742, 9.236], [4.222, 6.594, 6.456], [0.015, 3.649, 11.124], [7.852, 3.463, 10.602], [10.227, 4.294, 7.112], [6.672, 10.283, 8.49], [3.642, 9.374, 11.127], [4.543, 4.178, 13.697], [5.058, 1.201, 6.11], [9.373, 7.824, 13.467], [3.952, 9.093, 5.711], [10.072, 0.114, 9.647], [4.401, 7.62, 5.175], [2.312, 8.982, 5.753], [0.42, 6.954, 6.89], [2.68, 8.072, 10.922], [8.428, 6.353, 7.388], [4.24, 3.164, 9.528], [5.656, 6.439, 7.198], [1.694, 7.262, 13.258], [4.059, 3.789, 8.051], [3.134, 1.583, 11.454], [3.181, 2.01, 9.884], [7.116, 3.197, 9.223], [4.502, 2.638, 5.659], [7.608, 0.792, 7.591], [0.862, 3.185, 7.587], [8.03, 2.126, 8.462], [7.898, 7.171, 10.722], [8.832, 10.112, 12.018], [0.685, 4.741, 10.122], [9.959, 5.845, 7.628], [2.048, 3.235, 6.487], [9.148, 8.157, 10.18], [10.395, 0.1, 8.024], [6.917, 6.973, 9.47], [1.39, 3.783, 9.014], [3.802, 5.15, 5.855], [4.382, 9.667, 9.697], [4.619, 1.606, 12.063], [8.996, 0.065, 7.162], [2.554, 5.542, 15.04], [4.689, 4.841, 12.212], [0.916, 9.347, 7.763], [9.348, 4.009, 14.235], [5.712, 2.5, 9.505], [6.623, 1.714, 14.282], [6.688, 1.162, 6.274], [1.614, 5.695, 11.036], [2.917, 7.122, 7.371], [8.577, 5.858, 11.348], [6.798, 4.12, 16.096], [0.363, 3.391, 17.773], [3.958, 5.638, 20.563], [6.735, 0.265, 24.887], [7.208, 2.206, 16.051], [9.527, 2.247, 19.979], [8.665, 6.041, 23.247], [7.151, 7.209, 18.597], [7.907, 7.445, 15.84], [9.929, 4.001, 22.506], [7.386, 10.107, 18.546], [3.429, 1.647, 16.157], [9.174, 7.091, 19.073], [0.227, 9.779, 15.148], [5.258, 2.946, 18.667], [5.718, 6.48, 20.02], [0.228, 2.354, 21.571], [5.262, 5.841, 23.757], [9.045, 7.614, 21.108], [5.544, 2.293, 21.931], [2.548, 5.187, 18.308], [3.575, 9.433, 23.715], [5.965, 10.174, 20.057], [10.288, 5.931, 21.837], [7.601, 7.619, 22.541], [3.958, 0.309, 20.864], [6.265, 1.768, 19.986], [4.261, 3.049, 20.463], [6.647, 4.843, 24.731], [5.114, 6.257, 15.96], [0.367, 7.542, 23.011], [5.495, 9.884, 23.697], [2.564, 6.84, 19.603], [6.31, 8.354, 20.901], [7.409, 2.708, 22.798], [6.279, 6.043, 21.963], [2.821, 10.37, 17.004], [3.023, 7.99, 21.187], [1.987, 2.504, 22.632], [8.991, 5.222, 20.202], [2.739, 0.576, 22.46], [6.06, 7.912, 23.867], [8.293, 3.767, 13.056], [7.671, 9.316, 16.672], [6.103, 4.803, 18.709], [6.38, 0.297, 22.08], [4.621, 4.128, 22.734], [0.479, 7.104, 15.682], [3.508, 6.573, 24.259], [2.965, 4.158, 21.667], [1.418, 3.646, 20.289], [2.603, 0.156, 19.164], [8.544, 9.299, 23.158], [9.888, 0.833, 22.602], [3.0, 2.192, 18.348], [8.9, 2.428, 24.836], [2.648, 8.129, 15.734], [1.836, 5.667, 22.225], [4.455, 1.319, 23.284], [9.192, 3.896, 18.696], [0.56, 0.35, 17.998], [8.177, 0.957, 23.718], [7.965, 2.511, 18.031], [10.161, 9.342, 21.963], [8.301, 4.084, 23.932], [8.949, 5.383, 14.894], [1.452, 0.783, 20.707], [3.992, 3.62, 16.406], [2.458, 7.7, 23.015], [1.454, 9.631, 22.763], [9.198, 0.678, 18.723], [6.879, 5.842, 16.946], [1.604, 1.978, 15.498], [4.418, 7.262, 18.629], [0.928, 9.16, 16.866], [2.138, 8.618, 18.58], [9.155, 2.841, 15.324], [1.879, 3.636, 18.555], [7.114, 8.011, 11.846], [5.485, 1.674, 17.104], [10.437, 1.215, 14.973], [5.77, 9.149, 16.377], [8.024, 8.85, 13.074], [4.117, 8.607, 17.152], [4.175, 4.918, 15.281], [0.361, 4.05, 13.65], [8.908, 5.608, 17.627], [4.53, 9.936, 18.712], [5.407, 0.389, 13.445], [9.525, 9.934, 20.176], [4.718, 9.294, 12.297], [9.379, 7.014, 15.005], [0.559, 6.704, 19.885], [9.557, 8.554, 17.624], [7.17, 9.645, 14.282], [3.98, 0.536, 14.677]]}, "structure_after_r2SCAN": {"cell_angstrom": [10.5, 10.5, 30.0], "elements": "Si O O Si Si Si Si O O Si Si O Si O O O O O O Si O O Si O O O O Si O Si O Si O O O O O O Si O O O Si O Si O Si Si O Si O Si Si O O Si O O O O O O O Si O Si O O O O O O O O O O Hf O O O O O O Hf Hf O Hf Hf Hf Hf O Hf O O Hf Hf Hf O O O O O O Hf Hf O O O O O O O Hf O O Hf O O O O O Hf O Hf O O O O O O O Hf O Hf O Hf Hf O O O Hf O Hf Hf O O Zr O O Ge O O Zr O Ge Zr Ge O O O Zr O O Ge O O O O", "tags": "111001111100101010001101100110101000101010111000011100101001101101110101111211211211111112111211211121221121112122111221211122121221121121112211111111111111111111111111", "positions_angstrom": [[0.529, 2.964, 12.532], [4.158, 4.279, 10.779], [2.478, 0.136, 11.406], [3.596, 3.694, 6.503], [5.059, 10.08, 8.323], [7.686, 4.584, 11.787], [2.364, 6.88, 11.886], [10.303, 1.621, 13.054], [8.373, 0.584, 16.627], [1.778, 7.055, 14.859], [6.963, 6.134, 8.09], [6.933, 4.547, 8.381], [9.396, 9.646, 10.683], [4.485, 0.013, 5.113], [6.219, 5.214, 11.925], [4.47, 0.942, 7.627], [2.096, 2.667, 12.313], [0.477, 1.61, 7.77], [4.698, 9.013, 7.175], [1.615, 8.083, 6.962], [3.833, 6.35, 12.266], [10.231, 5.734, 9.233], [4.222, 6.594, 6.456], [-0.014, 3.677, 11.155], [7.83, 3.497, 10.625], [10.227, 4.294, 7.112], [6.672, 10.283, 8.49], [3.564, 9.434, 11.119], [4.523, 4.332, 13.678], [5.058, 1.201, 6.11], [9.146, 7.779, 13.55], [3.952, 9.093, 5.711], [10.055, 0.102, 9.645], [4.401, 7.62, 5.175], [2.312, 8.982, 5.753], [0.42, 6.954, 6.89], [2.571, 8.15, 10.911], [8.428, 6.353, 7.388], [4.231, 3.205, 9.554], [5.656, 6.439, 7.198], [1.608, 7.366, 13.263], [4.059, 3.789, 8.051], [3.066, 1.648, 11.508], [3.165, 2.074, 9.936], [7.116, 3.203, 9.238], [4.502, 2.638, 5.659], [7.608, 0.792, 7.591], [0.862, 3.185, 7.587], [8.03, 2.126, 8.462], [7.874, 7.206, 10.717], [8.835, 10.092, 12.064], [0.677, 4.743, 10.14], [9.959, 5.845, 7.628], [2.048, 3.235, 6.487], [9.135, 8.177, 10.192], [10.395, 0.1, 8.024], [6.911, 6.986, 9.452], [1.39, 3.783, 9.014], [3.802, 5.15, 5.855], [4.348, 9.696, 9.694], [4.525, 1.663, 12.163], [8.996, 0.065, 7.162], [2.422, 5.613, 14.973], [4.646, 4.962, 12.191], [0.916, 9.347, 7.763], [9.198, 4.022, 14.317], [5.702, 2.526, 9.532], [6.414, 1.752, 14.422], [6.688, 1.162, 6.274], [1.567, 5.736, 11.054], [2.917, 7.122, 7.371], [8.553, 5.9, 11.355], [6.636, 4.157, 16.219], [0.079, 3.328, 17.964], [3.727, 5.548, 20.696], [6.525, 0.149, 25.082], [6.995, 2.232, 16.178], [9.299, 2.169, 20.15], [8.455, 5.926, 23.442], [6.968, 7.212, 18.781], [7.737, 7.451, 15.989], [9.719, 3.885, 22.701], [7.212, 10.045, 18.803], [3.224, 1.646, 16.302], [8.996, 7.066, 19.265], [-0.129, 9.752, 15.329], [5.39, 2.831, 18.911], [5.493, 6.418, 20.201], [0.028, 2.247, 21.772], [5.053, 5.726, 23.952], [8.817, 7.515, 21.309], [5.342, 2.19, 22.148], [2.237, 5.148, 18.456], [3.366, 9.317, 23.91], [5.724, 10.069, 20.281], [10.083, 5.819, 22.044], [7.392, 7.504, 22.736], [3.766, 0.228, 21.046], [6.187, 1.612, 20.271], [4.18, 2.987, 20.6], [6.438, 4.727, 24.926], [4.919, 6.251, 16.088], [0.158, 7.426, 23.206], [5.285, 9.768, 23.892], [2.349, 6.794, 19.743], [6.076, 8.266, 21.109], [7.199, 2.592, 22.992], [6.05, 5.938, 22.13], [2.632, 10.319, 17.136], [2.834, 7.866, 21.379], [1.777, 2.389, 22.827], [8.805, 5.153, 20.399], [2.53, 0.46, 22.655], [5.851, 7.796, 24.062], [8.162, 3.851, 13.104], [7.515, 9.288, 16.951], [5.939, 4.81, 18.884], [6.171, 0.181, 22.275], [4.411, 4.012, 22.929], [0.326, 7.127, 15.697], [3.299, 6.457, 24.454], [2.787, 4.069, 21.808], [1.223, 3.539, 20.464], [2.404, 0.139, 19.309], [8.334, 9.183, 23.353], [9.678, 0.717, 22.797], [2.706, 2.133, 18.457], [8.69, 2.313, 25.032], [2.482, 8.164, 15.813], [1.626, 5.552, 22.42], [4.246, 1.203, 23.478], [8.932, 3.869, 18.899], [0.386, 0.284, 18.187], [7.968, 0.841, 23.913], [7.517, 2.615, 18.282], [9.961, 9.218, 22.184], [8.092, 3.968, 24.127], [8.841, 5.367, 15.055], [1.259, 0.697, 20.89], [3.709, 3.589, 16.24], [2.249, 7.584, 23.21], [1.244, 9.516, 22.958], [9.057, 0.568, 18.974], [6.67, 5.856, 17.12], [1.356, 1.868, 15.628], [4.22, 7.226, 18.776], [0.769, 9.149, 16.984], [1.945, 8.567, 18.713], [8.942, 2.82, 15.366], [1.627, 3.57, 18.711], [7.042, 8.082, 11.773], [5.254, 1.721, 17.237], [10.205, 1.187, 15.036], [5.637, 9.104, 16.542], [7.886, 8.876, 13.077], [3.946, 8.587, 17.296], [4.021, 4.961, 15.271], [0.21, 4.053, 13.721], [8.702, 5.586, 17.828], [4.341, 9.927, 18.847], [5.232, 0.403, 13.572], [9.422, 9.779, 20.34], [4.602, 9.347, 12.318], [9.184, 7.024, 15.116], [0.356, 6.675, 20.105], [9.404, 8.508, 17.803], [6.976, 9.678, 14.232], [3.801, 0.53, 14.812]]}, "run_times": ["melt and quench of 2 cells with the learned potential PET-MAD, 64 runs (168 atoms): 2,109 to 6,136 s each on 4 vCPUs (AMD EPYC, Intel Xeon).", "r²SCAN relaxation, 128 runs (168 atoms): 109 to 1,569 s each on 16 vCPUs (AMD EPYC, Intel Xeon).", "HSE06 single point, 4 runs (168 atoms): 424 to 1,477 s each on 16 vCPUs (AMD EPYC, Intel Xeon)."]}